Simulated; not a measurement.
{"formula": "ScPO4", "space_group": "I4_1/amd", "property": "relaxed structure and ground state", "method": {"name": "optB88-vdW", "program": "VASP 6.6.1", "in_general": "The crystal is relaxed with density functional theory in VASP, a plane-wave PAW code, using optB88-vdW, a nonlocal van der Waals functional, with spin. DFT starts from a learned potential's guess (PET-MAD or PET-OMat) where that lies near the starting structure, and from the starting structure too where the guess goes far. A few collinear magnetic orders are tried wherever a moment survives, and the relaxation keeps the starting symmetry unless such an order lowers it. All this is at 0 K, for perfectly ordered crystals, without zero-point energy, spin–orbit coupling or a Hubbard U. VASP gives the energies, forces and stresses, and our own optimiser moves the atoms and the cell, with the stress corrected for the finite cutoff."}, "values": {"volume_Å3_per_atom": 10.6, "density_g_per_cm3": 3.65, "formation_energy_eV_per_atom": -3.113, "band_gap_eV": 4.61, "least_direct_gap_eV": 4.83, "magnetic_order": "none"}, "structure": {"origin_choice": 2, "cell": {"a": 6.607, "c": 5.829}, "sites": [["Sc", "4a", 0, 0.75, 0.125], ["P", "4b", 0, 0.25, 0.375], ["O", "16h", 0, 0.0693, 0.2056]], "relaxed_in": "optB88-vdW", "starting_structure": "a measured one from the Crystallography Open Database", "before_relaxation": {"space_group": "I4_1/amd", "origin_choice": 2, "cell": {"a": 6.589, "c": 5.806}, "sites": [["Sc", "4a", 0, 0.75, 0.125], ["P", "4b", 0, 0.25, 0.375], ["O", "16h", 0, 0.07, 0.2067]]}}, "measured": ["Measured at an unlisted temperature: a = 6.589 Å and c = 5.806 Å (Bernhard et al., American Mineralogist 83, 625, 1998; COD 9001949). The relaxed volume is 0.9% larger. In the measured cell, the relaxed fractional coordinates put every atom within 0.01 Å of its measured place."], "notes_on_the_results": {"notes": ["Relaxed ScPO₄: space group I4_1/amd, 12 atoms in the primitive cell, 10.60 Å³ per atom, 3.65 g/cm³", "Neighbours: Sc has 8 O (4 at 2.16 and 4 at 2.27 Å) [distorted ScO₈ triangular dodecahedron]. P has 4 O at 1.55 Å. O has 1 P at 1.55 Å and 2 Sc at 2.16 and 2.27 Å. The shortest Sc–Sc distance is 3.61 Å.", "Formation energy: −3.113 eV per atom, from hcp Sc (space group P6_3/mmc), black P (space group Cmce; measured enthalpies usually start from red P or else from white P, which lies higher) and O₂ molecules.", "Magnetism: no moments survive from a start with parallel spins.", "Band gap (optB88-vdW): 4.61 eV, indirect, from Γ to a point near k = (0.54, 0.42, 0.37). The least direct gap is 4.83 eV, at Γ. Here k is in the reciprocal axes of the conventional cell."]}, "run_times": {"this_calculation": ["VASP, optB88-vdW single point, 2 runs (12 atoms): 53 s (32 k-points, spin-polarised, light settings) and 67 s (192 k-points) on 16 vCPUs (AMD EPYC).", "The learned potential PET-OMat, finite-difference Hessian to precondition DFT's relaxation (12 atoms): 8 s on 4 vCPUs (AMD EPYC).", "VASP, optB88-vdW relaxation (12 atoms, 32 k-points, 3 steps): 67 s on 16 vCPUs (AMD EPYC).", "VASP, optB88-vdW single point with band energies (12 atoms, 4×4×4 k-mesh, bands at 108 k-points): 1.8 min on 16 vCPUs (AMD EPYC).", "Together these used 79 vCPU-minutes."]}}